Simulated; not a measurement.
{"formula": "Ta2V3Ru", "space_group": "R-3m", "property": "optical response and colour of a metal", "method": {"name": "r²SCAN", "program": "dft", "known_error": "In our tests on 21 metals, its reflectance near 633 nm missed the measured one by 4 percentage points in the median, but by 19 to 28 in copper, TiN and AuAl₂, and in an earlier test by 38 in VN."}, "notes": ["The spectrum is that of independent particles, without local fields or spin–orbit coupling. The free electrons' damping isn't calculated, but taken as 0.1 eV. The transitions between bands are smeared by 0.1 eV, and their lifetimes, which would smooth peaks and dips, are left out.", "A reflectance is a flat surface's at normal incidence, and the colour is that of its mirror reflection in daylight. They and ε are means over polarisations. The film is free-standing and has that mean ε, and the sunlight is AM1.5G. The sphere is far smaller than the wavelength, and a value for a range is a mean over photon energy.", "The lowest plasmon is taken as the first energy at which ε₁ rises through zero with an ε₂ under 2, or under 5 if that zero is sharp. The strongest peak of energy loss can lie far higher. Over 8 eV ε₁ often grazes zero, so the plasmon can be many eV wide, and another zero could have counted. Its energy hasn't been tested against measurement."], "structure": {"cell": {"a": 5.044, "c": 12.253}, "sites": [["Ta", "6c", 0, 0, 0.3741], ["V", "9d", 0.5, 0, 0.5], ["Ru", "3a", 0, 0, 0]], "relaxed_in": "r²SCAN", "starting_structure": "a calculated one from the Alexandria database"}, "values": {"unscreened_plasma_energy_of_free_electrons_eV": 3.98, "least_unscreened_plasma_energy_over_polarisations_eV": 3.79, "polarisation_of_plasmon_and_onset": "along c", "lowest_plasmon_eV": 20.81, "interband_onset_eV": null, "reflectance_percent": {"450 nm": 61, "550 nm": 63, "633 nm": 64, "650 nm": 63}, "permittivity_at_633_nm": {"ε1": 5.8, "ε2": 43}, "interband_ε2": {"0.5 eV": 50, "0.75 eV": 37, "1 eV": 35, "1.25 eV": 32, "1.5 eV": 38, "2 eV": 42, "3 eV": 21, "5 eV": 16}, "colour_CIELAB": {"L*": 83, "a*": -1, "b*": 1, "C*": 2}, "sunlight_absorbed_by_an_opaque_piece_percent": 39, "daylight_through_a_10_nm_film_percent": 10, "width_of_hyperbolic_range_eV": 0.0, "absorption_of_a_small_sphere_in_water_um2_per_um3": {"400 to 700 nm": 9.0, "700 to 1350 nm": 2.9}, "mean_interband_ε2_from_800_to_2500_nm": 37}, "ground_state": {"method": "r²SCAN", "program": "dft", "energy_above_hull_meV_per_atom": 0, "magnetic_order": "none"}, "notes_on_the_results": {"notes": ["The free electrons' plasma energy is 3.98 eV (3.8 across c and 4.3 along c). The plasmon is given for light polarised along c, where the crystal conducts best. That polarisation's ε₁ first rises through zero at 0.89 eV, but with an ε₂ of 38 that is too damped to count as a plasmon. The lowest zero that is sharp, or has little loss, is the plasmon at 20.81 eV.", "Up to 8 eV, the mean ε₂ of the transitions between bands has a local peak of 43 at 1.8 eV. For light polarised along c, the ε₂ of the transitions between bands is already over 1 at 0.3 eV, the lowest energy that is looked at, so no onset is given. A clear window, in which it stays under 1 just above the plasmon, is looked for only where the plasmon lies under 5 eV.", "At 633 nm, depending on the polarisation, it reflects 63% across c and 65% along c, a contrast of 2 points.", "The absorption of a small sphere of it in water has no strong, clear peak between 0.5 and 5 eV, but rises to 32 μm² per μm³ by 5 eV. The sphere's plasmon needs ε₁ near −3.5 and a small ε₂.", "From 0.64 eV to 0.89 eV, ε₁ is negative for one polarisation and positive for another, and that is the widest of several such stretches. But to count as hyperbolic it has to be larger in size than ε₂ in both, and no such range is 0.05 eV wide. Within that stretch it comes nearest at 0.67 eV, where ε is 4.2 + 38i across c and −5.7 + 57i along c."]}, "run_times": {"this_property": ["r²SCAN single point with independent-particle optics (6 atoms, 9×9×9 k-mesh, 100 bands, k·p interpolation between the k-points): 57 s on 4 vCPUs (AMD EPYC)."]}}